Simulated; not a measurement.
{"formula": "BaSr2As4", "space_group": "Fdd2", "property": "lattice thermal conductivity", "of": {"temperature_K": 300}, "method": {"name": "the phonons' Boltzmann equation with three-phonon, four-phonon and isotope scattering, and wave-like tunnelling between branches, on forces from r²SCAN+rVV10", "program": "The DFT code, phono3py 4.13 and FourPhonon 1.3, with our own scripts for the force constants", "known_error": "In our test of r²SCAN near 300 K on 44 crystals that are bonded in three dimensions, it lay typically 13% above single crystals' measured values and 50% above polycrystals', and one in ten was off by a factor of 2."}, "notes": ["Ba and Sr are ordered here on sites with like surroundings, over which a real sample may mix them at random. The conductivity is the ordered model's. Scattering by disorder is left out, so the disordered alloy's may be several times lower, above all where it mixes unlike masses.", "The conductivity is a mean over directions, for the perfect lattice as it is at 0 K, whether or not that survives to this temperature.", "The force constants were fitted to the forces in 100 randomly displaced supercells, with Born charges found by perturbation theory with r²SCAN.", "The strongest bonds set the cubic forces' share, which says little of a loosely held atom.", "The carriers' medians are weighted by the heat that each mode carries, and that of the free path needn't be the product of the other two. These medians follow whichever modes still carry the heat, so more scattering can raise them.", "Branches are counted from the lowest at each wavevector.", "The phonons' mesh has 540 wavevectors, and a listed mode's share of the heat is that of all its equivalent wavevectors together. The modes nearest Γ also stand for the longer waves that the mesh misses, so their shares, and those of the lowest frequencies, depend on the mesh.", "Tunnelling between branches is in the conductivity, and is left out of the shares of the heat and of the medians.", "An element's sites are numbered in the order in which the structure lists them.", "Wavevectors q are in the reciprocal axes of the conventional cell."], "caution": "The crystal's structure or ground state is in some doubt; see the notes after the results.", "structure": {"cell": {"a": 14.885, "b": 18.065, "c": 6.208}, "sites": [["Ba", "8a", 0, 0, 0], ["Sr", "16b", 0.0024, 0.166, 0.4804], ["As", "16b", 0.0819, 0.3278, 0.5015], ["As", "16b", 0.087, 0.4971, 1.0029]], "relaxed_in": "r²SCAN+rVV10", "starting_structure": "a calculated one, made by putting other elements into a structure from the Materials Project or the Crystallography Open Database and relaxing it with the learned potential PET-OMat"}, "values": {"conductivity_W_per_m_K": 1.4, "conductivity_by_axis_W_per_m_K": {"a": 1.4, "b": 1.4, "c": 1.3}, "isotopically_pure_conductivity_W_per_m_K": 1.4, "conductivity_in_100_nm_grains_W_per_m_K": 0.99, "conductivity_by_axis_within_one_100_nm_grain_W_per_m_K": {"a": 1.0, "b": 1.0, "c": 0.94}, "frequency_below_which_heat_is_carried_in_100_nm_grains_cm-1": {"50%": 38, "90%": 91}, "percent_of_heat_by_the_lowest_three_branches_in_100_nm_grains": 69, "lattice_thermal_diffusivity_mm2_per_s": 1.0, "isochoric_heat_capacity_MJ_per_m3_K": 1.35, "heat_carriers": {"median_free_path_nm": 27, "median_speed_km_per_s": 2.0, "median_lifetime_ps": 14, "percent_of_heat_capacity_that_carries_half_the_heat": 0.72}, "frequency_below_which_heat_is_carried_cm-1": {"50%": 32, "90%": 79}, "percent_of_heat_by_frequency_cm-1": {"0 to 20": 22, "20 to 40": 42, "40 to 60": 19, "60 to 80": 8, "80 to 100": 4, "100 to 120": 3, "over 120": 3}, "percent_of_heat_by_branch": {"1": 29, "2": 22, "3": 27, "4": 3, "5": 4, "6": 2, "7 to 42": 14}, "modes_that_carry_the_most_heat": [{"branch": 3, "at": "q = (1/5, 0, 0)", "equivalent_wavevectors": 2, "frequency_cm-1": 16, "speed_km_per_s": 3.5, "lifetime_ps": 89, "percent_of_heat": 4.3}, {"branch": 3, "at": "q = (1/5, 1/3, 1/9)", "equivalent_wavevectors": 8, "frequency_cm-1": 36, "speed_km_per_s": 3.5, "lifetime_ps": 14, "percent_of_heat": 2.8}, {"branch": 3, "at": "q = (0, 1/3, 1/9)", "equivalent_wavevectors": 4, "frequency_cm-1": 32, "speed_km_per_s": 3.5, "lifetime_ps": 19, "percent_of_heat": 2.3}, {"branch": 3, "at": "q = (1/5, 1/3, 0)", "equivalent_wavevectors": 4, "frequency_cm-1": 30, "speed_km_per_s": 3.8, "lifetime_ps": 15, "percent_of_heat": 2.1}, {"branch": 1, "at": "q = (0, 1/3, 0)", "equivalent_wavevectors": 2, "frequency_cm-1": 13, "speed_km_per_s": 2.0, "lifetime_ps": 85, "percent_of_heat": 2.1}, {"branch": 2, "at": "q = (1/5, 0, 1/9)", "equivalent_wavevectors": 4, "frequency_cm-1": 17, "speed_km_per_s": 2.1, "lifetime_ps": 49, "percent_of_heat": 2.1}, {"branch": 3, "at": "q = (0, 1/3, 0)", "equivalent_wavevectors": 2, "frequency_cm-1": 25, "speed_km_per_s": 4.0, "lifetime_ps": 22, "percent_of_heat": 2.1}, {"branch": 1, "at": "q = (1/5, 1/3, 0)", "equivalent_wavevectors": 4, "frequency_cm-1": 16, "speed_km_per_s": 2.0, "lifetime_ps": 52, "percent_of_heat": 2.0}], "heat_capacity_weighted_anharmonic_linewidth_percent_of_frequency": 1.8, "cubic_forces_at_classical_thermal_displacements_percent_of_harmonic": 21, "four_phonon_percent_of_heat_carrying_phonons_scattering": 5, "tunnelling_percent_of_conductivity": 10}, "ground_state": {"method": "r²SCAN+rVV10", "program": "dft", "energy_above_hull_meV_per_atom": 12, "magnetic_order": "none"}, "notes_on_the_results": {"notes": ["The conductivity would be 4% higher without four-phonon scattering, and 3% higher in the relaxation-time approximation.", "Our own correction for the longest sound waves, which phono3py's mesh samples poorly, gives 13% of the conductivity.", "The grains' walls are taken to scatter every phonon. The conductivity in grains includes 0.14 W/(m K) of tunnelling, which was calculated again with the walls' scattering added to the modes' widths. The values by axis within one grain include tunnelling.", "Tunnelling isn't calculated again for the mean values without four-phonon scattering and with one isotope of each element, but is held at 0.14 W/(m K).", "By the fitted force constants, the lowest optical mode at Γ is 56 cm⁻¹, with 57% of its kinetic energy on As (30% on As2 and 27% on As1) and 34% on Ba; and the lowest mode of the waves that double the cell, at the zone-boundary point q = (0, 1, 0), is 34 cm⁻¹, with 57% of its kinetic energy on As (32% on As2 and 25% on As1), 22% on Sr and 21% on Ba. Under 40 cm⁻¹ the fit can be off by tens of cm⁻¹, and can hide a weak instability. A mode can be low because its atoms are heavy, so these shares needn't show which atom is held most loosely.", "A separate calculation of its harmonic spectrum, by frozen waves, found no imaginary mode at its own wavevectors.", "The remaining notes are on the crystal's structure and ground state.", "At its size, the gap in r²SCAN+rVV10 is typically 20 to 40% too narrow, by our tests, and can be under half the real one."]}, "run_times": {"this_property": ["Drawing of randomly displaced supercells: 2 s on 4 vCPUs (AMD EPYC).", "r²SCAN+rVV10 single point, 104 runs: from 7 s (42 atoms, 4 k-points) to 46 s (70 atoms, 9 k-points) on 16 vCPUs, summing to 30 min.", "r²SCAN DFPT permittivity and Born charges with their ground state (14 atoms, 75 k-points, further k-points of its own for the field's response): 56 s on 16 vCPUs (AMD EPYC).", "phono3py and FourPhonon, phonon Boltzmann transport with three-phonon scattering and randomly sampled four-phonon processes, after a fit of force constants to given forces (14 atoms, 540 three-phonon q-points): 5.6 min on 16 vCPUs (AMD EPYC).", "Together these used 9.7 vCPU-hours."]}}